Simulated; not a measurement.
{"formula": "MgMn4O8", "space_group": "Pc", "property": "relaxed structure and formation energy", "method": {"name": "r²SCAN+U (U = 1.7 eV on Mn)", "program": "dft", "known_error": "On oxides and halides with a U in our tests, it missed measured formation enthalpies by 0.03 eV per atom and volumes by 1% on average. Its competing phases and elements may have used any of our builds. Put on one zero, their energies agreed within 0.13 meV per atom in nine of ten, but about one magnetic run in fifty ended in another state."}, "notes": ["A learned potential took the relaxation's first steps, and DFT finished it. No distortion of lower symmetry was looked for, except any that an order of spins or orbitals brings, so the crystal may be unstable against one.", "The hull is built from a list of measured and predicted phases of these elements, in the same method. Most of those were relaxed by a learned potential and then loosely by DFT, which in a few left the potential's cell as it was.", "The energies of the metals with a U, and of O₂, F₂ and Cl₂, each have a shift that is fitted to measured formation enthalpies.", "A label such as Mn1 counts that element's sites, in the structure's order.", "The formation energy is relative to hcp Mg, Mn's fitted energy and O₂'s fitted energy.", "In our tests on oxides, the gap in r²SCAN with a U missed measured ones by 0.5 eV on average, and was about as often too wide as too narrow.", "r²SCAN+U can choose the wrong magnetic order, or give one to a crystal that really has none."], "caution": "Some of these results are doubtful; see the notes after them.", "structure": {"cell": {"a": 5.952, "b": 5.969, "c": 9.996, "beta": 126.25}, "sites": [["Mg", "2a", 0, 0.2465, 0], ["Mn", "2a", 0.1433, 0.244, 0.3782], ["Mn", "2a", 0.6355, 0.0067, 0.1176], ["Mn", "2a", 0.6363, 0.2344, 0.3779], ["Mn", "2a", 0.6335, 0.4865, 0.6274], ["O", "2a", 0.4109, 0.4445, 0.39], ["O", "2a", 0.4128, 0.2291, 0.1361], ["O", "2a", 0.4198, 0.23, 0.6122], ["O", "2a", 0.4334, 0.0071, 0.3902], ["O", "2a", 0.8483, 0.4769, 0.3656], ["O", "2a", 0.8538, 0.2083, 0.6079], ["O", "2a", 0.8646, 0.2581, 0.1386], ["O", "2a", 0.8724, 0.0269, 0.3602]], "relaxed_in": "r²SCAN+U (U = 1.7 eV on Mn)", "before_relaxation": {"source": "a calculated one from the Alexandria database", "space_group": "Pc", "cell": {"a": 6.043, "b": 6.044, "c": 10.223, "beta": 126}, "sites": [["Mg", "2a", 0, 0.2453, 0], ["Mn", "2a", 0.1423, 0.2443, 0.3772], ["Mn", "2a", 0.6352, 0.0071, 0.1175], ["Mn", "2a", 0.6358, 0.2355, 0.3768], ["Mn", "2a", 0.636, 0.4864, 0.6277], ["O", "2a", 0.4101, 0.4443, 0.3898], ["O", "2a", 0.4124, 0.2313, 0.1365], ["O", "2a", 0.42, 0.23, 0.6114], ["O", "2a", 0.4344, 0.0052, 0.3909], ["O", "2a", 0.8499, 0.4791, 0.3649], ["O", "2a", 0.8535, 0.2084, 0.6059], ["O", "2a", 0.865, 0.261, 0.138], ["O", "2a", 0.8741, 0.0274, 0.3596]]}}, "values": {"formation_energy_eV_per_atom": -2.061, "energy_above_hull_meV_per_atom": 61, "band_gap_eV": 0.8, "gap_is_direct": false, "least_direct_gap_eV": 0.93, "density_g_per_cm3": 4.31, "volume_Å3_per_atom": 11.02, "magnetic_order": "ferrimagnetic", "kind_of_order_is_decided_in_this_method": false, "net_moment_μB_per_formula_unit": 3.0, "dimensions_of_bonding": 3, "is_polar": true, "nearest_neighbours_Å": {"Mn–O": 1.84, "Mg–O": 1.97}, "neighbours": {"Mg": "4 O (1 at 1.97, 2 at 1.98 and 1 at 1.99 Å) [MgO₄ tetrahedron, angles 104 to 113°]", "Mn1 and Mn4": "6 O at 1.91 to 2.19 Å [MnO₆ octahedron, uneven bonds, angles 78 to 104°]", "Mn2 and Mn3": "6 O at 1.84 to 1.97 Å [MnO₆ octahedron, angles 82 to 99°]", "O1 and O3": "3 Mn at 1.89 to 1.94 Å", "O2 and O5": "3 Mn at 1.94 to 2.18 Å and 1 Mg at 1.98 to 1.99 Å", "O4 and O6": "3 Mn (2 at 1.84 to 1.87 and 1 at 2.18 to 2.19 Å, the nearest two 97 to 98° apart)", "O7 and O8": "3 Mn at 1.95 to 2.01 Å and 1 Mg at 1.97 to 1.98 Å"}, "shortest_distances_of_other_pairs_Å": {"Mn–Mn": 2.8, "Mg–Mn": 3.33}, "lowest_mixture_of_other_formulas": [{"formula": "Mn5O8", "space_group": "C2/m", "share_of_atoms": 0.5, "formation_energy_eV_per_atom": -1.976, "structure_is_from": "the Materials Project"}, {"formula": "Mg2Mn3O8", "space_group": "R-3m", "share_of_atoms": 0.5, "formation_energy_eV_per_atom": -2.27, "structure_is_by_analogy": true}], "energy_above_that_mixture_meV_per_atom": 61}, "notes_on_the_results": {"notes": ["Through its 4 O, Mg shares corners with 12 Mn. Through its 6 O, each Mn shares edges with 6 Mn, and corners with 3 Mg.", "Another structure of this formula, one from the Materials Project in space group R-3m, lies 10 meV per atom below the crystal. That structure has a formation energy of −2.072 eV per atom and 11.4 Å³ per atom, and is listed with 13 atoms in its primitive cell. On its own mesh of k-points, that structure's gap is 1.1 eV in r²SCAN+U (a full calculation may find another magnetic order, and a gap that differs by about 1 eV).", "The magnetic order is undecided, since the lowest states are too close to rank with confidence.", "The gap depends on the order: in r²SCAN+U and on the same k-points, another state, with opposed spins and no net moment, has a gap that is 0.39 eV wider.", "In its magnetic order, a distortion shifts atoms by up to 0.01 Å, which is averaged out in the structure that is given. Before that averaging, half of Mn4 has 6 O at 1.93 to 2.19 Å and half has 6 O at 1.93 to 2.21 Å.", "Occupations of the d shells' natural orbitals, out of 1 for each spin, with U = 1.7 eV on Mn: Mn1, majority 1.00, 0.99 × 2, 0.98, 0.46 and minority 0.25, 0.17, 0.09, 0.07, 0.05; Mn2, majority 0.99 × 3, 0.51, 0.49 and minority 0.34, 0.32, 0.14, 0.12, 0.11; Mn3, majority 0.99 × 3, 0.51, 0.49 and minority 0.33, 0.31, 0.13, 0.11 × 2; Mn4, majority 1.00, 0.99 × 2, 0.98, 0.47 and minority 0.24, 0.16, 0.09, 0.06, 0.05.", "The electrons with a U may settle in several states, and this is the lowest that a search found in this cell.", "The band gap runs from the top of the valence bands at Γ in the minority spin to the bottom of the conduction bands at the zone-boundary point k = (0.5, 0.5, −0.5) in the other. The least direct gap within one spin lies at Γ. Here k is in the reciprocal axes of the conventional cell."]}, "run_times": {"relaxation_and_ground_state": ["The learned potential PET-OMat, first guess at the structure, which DFT may not use (26 atoms): 14 s on 4 vCPUs (Intel Xeon).", "r²SCAN+U single point, 71 runs (spin-polarised): from 12 s (26 atoms, 24 k-points, light settings) to 65 s (26 atoms, 160 k-points) on 16 vCPUs (AMD EPYC), summing to 31 min.", "r²SCAN+U search for the lowest filling of the orbitals, 2 runs (26 atoms, 8 k-points, spin-polarised, light settings): 29 to 40 s each on 4 vCPUs (AMD EPYC).", "r²SCAN+U relaxation, 6 runs (spin-polarised): from 25 s (26 atoms, 72 k-points, 2 steps) to 68 s (26 atoms, 72 k-points, 7 steps) on 16 vCPUs (AMD EPYC), summing to 4.6 min.", "r²SCAN+U single point with band energies, 3 runs (26 atoms, 160 k-points, spin-polarised): from 60 s (bands at 15 k-points) to 2.6 min (bands at 244 k-points) on 16 vCPUs (AMD EPYC), summing to 4.6 min.", "Together these used 11 vCPU-hours."]}}